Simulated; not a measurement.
{"formula": "Nd2HgO4", "space_group": "C2/m", "property": "elastic stiffness", "method": {"name": "r²SCAN, from the stresses under strains of about 1% with the atoms relaxed, at 0 K", "program": "our DFT code", "known_error": "In our tests of r²SCAN on semiconductors and insulators without moments, the bulk modulus was typically 6% from the measured one (167 crystals), and the shear modulus 4%, mostly too high (57)."}, "notes": ["The constants are the independent ones, in Voigt's notation, with x along a and y in the plane of a and b.", "The first three moduli are a polycrystal's, as Hill's means of Reuss's and Voigt's bounds, and they give the sound speeds and the Debye temperature. The hydrostatic bulk modulus is a single crystal's, in the limit of zero pressure. The minimum conductivity is Cahill's estimate of what vibrations alone would carry in the same solid fully disordered, at high temperature, and isn't the crystal's.", "An elastically stable crystal can still have unstable vibrations.", "With 4f held in the core, any softening from those electrons' order or their response to a strain is left out. In our tests on 19 such crystals of trivalent lanthanides, eight of them elements, the bulk modulus was typically 4% from the measured one.", "The values leave out spin–orbit coupling.", "The remaining notes are on the crystal's structure and ground state.", "Nd is calculated as trivalent, with its 4f electrons held in the core, so their moment and levels are left out. Its PAW file is pslibrary's, regenerated with an added f projector that was set by agreement with VASP.", "The gap in r²SCAN is usually too narrow, but the 4f levels that are left out, above all Pr's and Tb's, can really lie inside a wide gap, and make the real one narrower still.", "The ground state's values with spin–orbit coupling are our DFT code's without it, plus the changes that VASP finds in r²SCAN, since our DFT code can't add it with our PAW files that hold 4f electrons in the core."], "values": {"bulk_modulus_GPa": 109, "shear_modulus_GPa": 45.0, "young_modulus_GPa": 119, "poisson_ratio": 0.32, "elastically_stable": true, "elastic_constants_GPa": {"C11": 204, "C12": 90.9, "C13": 87.6, "C22": 161, "C23": 65.4, "C33": 180, "C44": 31.8, "C55": 48.2, "C66": 54.4, "C15": -35.3, "C25": -19.8, "C35": -13.1, "C46": -4.1}, "density_g_per_cm3": 7.85, "hydrostatic_bulk_modulus_GPa": 103, "bulk_modulus_bounds_GPa": [103, 115], "shear_modulus_bounds_GPa": [43.1, 46.9], "universal_anisotropy_index": 0.55, "bulk_over_shear_modulus": 2.42, "young_moduli_along_x_y_z_GPa": [124, 115, 136], "linear_compressibilities_along_x_y_z_per_TPa": [2.48, 4.05, 3.2], "longitudinal_sound_speed_km_per_s": 4.64, "transverse_sound_speed_km_per_s": 2.39, "mean_sound_speed_km_per_s": 2.68, "debye_temperature_K": 312, "minimum_lattice_thermal_conductivity_W_per_m_K": 0.8}, "structure": {"cell": {"a": 13.905, "b": 3.819, "c": 10.279, "beta": 121.03}, "sites": [["Nd", "4i", 0.1198, 0, 0.4588], ["Nd", "4i", 0.3406, 0, 0.2007], ["Hg", "4i", 0.3852, 0, 0.8388], ["O", "4i", 0.0805, 0, 0.6541], ["O", "4i", 0.2706, 0, 0.3883], ["O", "4i", 0.2974, 0, 0.9417], ["O", "4i", 0.4632, 0, 0.7231]], "relaxed_in": "r²SCAN", "starting_structure": "a calculated one from the Materials Project"}, "ground_state": {"method": "r²SCAN", "program": "our DFT code", "energy_above_hull_meV_per_atom": 0, "magnetic_order_without_4f_moments": "none"}, "run_times": {"this_property": ["Our DFT code, r²SCAN relaxation in a fixed cell for the elastic constants, 7 runs (14 atoms, 108 k-points): from 31 s to 90 s (both of those: 5 steps) on 4 vCPUs, summing to 7.1 min.", "Our DFT code, r²SCAN relaxation in a fixed cell for the elastic constants, 2 runs (14 atoms, 108 k-points, 5 steps): 4 s each on one H100 GPU.", "Together these used 29 vCPU-minutes and 8 s of an H100."]}}